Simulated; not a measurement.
{"series": "TaI2*, on the clean faces of conductors", "what_changes": "the face", "about": "These values are gathered from the members' own records, and the series may have further members that aren't given here. A pair of members is compared in the methods that have both. The methods disagree on it if two put it in opposite orders, each by more than any stated margin, and it's otherwise too close to tell if one is within that margin. Signs are counted likewise. A percentage is null where the mean size is within the margin. Agreement between methods doesn't show that they're right.", "quantities": [{"quantity": "the energy of Ta(solid) + 2 HI(g) → TaI2* + H2(g), in eV", "methods_and_checks": ["Plane-wave PAW DFT. rev-vdW-DF2 made the structures and vibrations, from starts that learned potentials proposed, and r²SCAN+rVV10, optB88-vdW and RPBE are single points on those structures. optB88-vdW is close kin to rev-vdW-DF2, so their agreement shows little, and RPBE has no dispersion, so it binds large fragments too weakly. A star marks what is adsorbed. Each fragment is alone in its cell on a clean face, where a film that grows is crowded and rough. Energies are electronic, with no zero-point energy unless they say so. Against 9 binding energies of H, O and small molecules on Ru, Rh and Ir, derived from measurements, the mean absolute error was 0.33 eV (29% of the mean size) in rev-vdW-DF2, 0.49 (43%) in r²SCAN+rVV10, 0.33 (29%) in optB88-vdW and 0.29 (25%) in RPBE. In rev-vdW-DF2, all of them were too strong. RPBE's error is mostly that of NH₃ and two alkanes, which it binds too weakly or not at all. In rev-vdW-DF2, 7 differences between them of over 0.2 eV (0.61 on average) were 25% off, and 100% had the right sign. So rev-vdW-DF2 missed our pass mark (0.2 eV and 25%, with differences under 50% off and 85% right in sign). Trends between faces are barely tested. No measured case had a halogen, a precursor or a large ligand, or was on Mo or a compound. In all 26 whole reactions that were checked against tabulated enthalpies (of metal halides, carbonyls and RuO₄), all four methods put the way from the gaseous precursor to the film too far uphill, by a mean 1.6 to 1.9 eV a molecule (47% to 57% of the mean size). Their spread doesn't show this error, and how it's shared among the steps is unknown."], "members": [{"member": "Al₃Ta(110)", "rev-vdW-DF2": -2.52, "r²SCAN+rVV10": -2.59, "optB88-vdW": -2.68, "RPBE": -1.95}, {"member": "TaSi₂(10-12)", "note": "It moves an atom of the slab by 1.56 Å, so it doesn't simply lie on the face as that was cut.", "rev-vdW-DF2": -3.32, "r²SCAN+rVV10": -3.52, "optB88-vdW": -3.31, "RPBE": -2.2}, {"member": "ε-TaN(10-11)", "note": "In DFT 1 of its 5 starts didn't stay whole, and the lowest of those became TaI* + I*, so this minimum may be a high and short-lived one, whose energy is no guide to how strongly the face binds it.", "rev-vdW-DF2": -3.87, "r²SCAN+rVV10": -4.1, "optB88-vdW": -3.97, "RPBE": -2.73}], "agreement": {"margin": 0.05, "all methods but RPBE": {"on_each_member's_sign": {"agree": 3, "disagree": 0}, "on_each_pair's_order": {"agree": 3, "disagree": 0}}, "all methods": {"on_each_member's_sign": {"agree": 3, "disagree": 0}, "on_each_pair's_order": {"agree": 3, "disagree": 0}}, "r²SCAN+rVV10 against rev-vdW-DF2": {"on_each_member's_sign": {"agree": 3, "disagree": 0}, "on_each_pair's_order": {"agree": 3, "disagree": 0}, "mean_difference": -0.167, "mean_absolute_difference_as_percent_of_the_mean_size": 5.1, "mean_absolute_difference_in_changes_between_members_as_percent_of_their_mean_size": 11.9}, "optB88-vdW against rev-vdW-DF2": {"on_each_member's_sign": {"agree": 3, "disagree": 0}, "on_each_pair's_order": {"agree": 3, "disagree": 0}, "mean_difference": -0.0833, "mean_absolute_difference_as_percent_of_the_mean_size": 2.8, "mean_absolute_difference_in_changes_between_members_as_percent_of_their_mean_size": 12.6}, "RPBE against rev-vdW-DF2": {"on_each_member's_sign": {"agree": 3, "disagree": 0}, "on_each_pair's_order": {"agree": 3, "disagree": 0}, "mean_difference": 0.943, "mean_absolute_difference_as_percent_of_the_mean_size": 29.1, "mean_absolute_difference_in_changes_between_members_as_percent_of_their_mean_size": 42.2}}}]}